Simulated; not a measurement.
{"formula": "Ni15IrZn4", "space_group": "P4/mmm", "property": "plasma frequency and Fermi velocity", "method": {"name": "r²SCAN", "program": "The DFT code and BoltzTraP2 26.3.1", "known_error": "In our tests on 28 metals, its plasma frequencies missed the measured ones by 13% in the median and were mostly too high, most of all in the magnets Fe and FeSn, at 1.7 and 2.6 times the measured."}, "notes": ["BoltzTraP2 interpolated the bands from 1520 irreducible k-points. The sums over the Fermi surface are at 300 K, without spin–orbit coupling. The plasma frequency is Drude's, unscreened. All electrons are taken to have one mean free path λ, which isn't calculated. Correlations that make electrons heavier are left out.", "These are the figures of the magnetic order that is given, and can change much with that order.", "The remaining notes are on the crystal's structure and ground state.", "The magnetic orders were compared without spin–orbit coupling, which is strong on Ir, and can change which is lowest.", "r²SCAN can give a metal moments that are too large, or that the real one lacks, and can choose the wrong order."], "values": {"plasma_frequency_eV": 3.92, "rms_fermi_velocity_1e5_m_per_s": 3.08, "resistivity_times_mean_free_path_1e-16_ohm_m2": 12.2, "lowest_plasma_frequency_eV": 3.21, "highest_plasma_frequency_eV": 4.23, "resistivity_times_mean_free_path_along_best_axis_1e-16_ohm_m2": 9.98, "resistivity_times_mean_free_path_along_worst_axis_1e-16_ohm_m2": 22.0, "spin_polarisation_of_current_percent": 30}, "structure": {"cell": {"a": 3.558, "c": 17.579}, "sites": [["Ni", "1a", 0, 0, 0], ["Ni", "2e", 0, 0.5, 0.5], ["Ni", "2g", 0, 0, 0.2015], ["Ni", "2g", 0, 0, 0.4006], ["Ni", "4i", 0, 0.5, 0.1019], ["Ni", "4i", 0, 0.5, 0.3014], ["Ir", "1c", 0.5, 0.5, 0], ["Zn", "2h", 0.5, 0.5, 0.2033], ["Zn", "2h", 0.5, 0.5, 0.4008]], "relaxed_in": "r²SCAN", "starting_structure": "a calculated one from the Alexandria database"}, "ground_state": {"method": "r²SCAN", "program": "dft", "energy_above_hull_meV_per_atom": 15, "magnetic_order": "ferromagnetic"}, "notes_on_the_results": {"notes": ["The plasma frequency is 4.23 eV in the ab plane and 3.21 along c, with a root mean square of 3.92.", "The resistivity times λ is 9.98 × 10⁻¹⁶ Ω m² in the ab plane and 22.0 along c, with a harmonic mean of 12.2.", "The mean plasma frequency is 3.16 eV for the majority spin and 2.32 eV for the minority spin, which add in squares. In these sums the two spins have 0.13 and 0.56 states per eV and atom, with root-mean-square velocities of 5.73 and 2.02 × 10⁵ m/s. With one relaxation time, the current's spin polarisation is 30%, in favour of the majority spin."]}, "run_times": {"this_property": ["r²SCAN single point with band energies, 22 runs (20 atoms, 1,014 k-points, spin-polarised): from 78 s (bands at 217 k-points) to 3.8 min (bands at 160 k-points) on 16 vCPUs, summing to 57 min.", "BoltzTraP2, band interpolation and Boltzmann transport, 5 runs (20 atoms, 38 bands): from 8 s (45 irreducible k-points) to 31 s (1,520 irreducible k-points) on 4 vCPUs (AMD EPYC), summing to 78 s.", "Together these used 15 vCPU-hours."]}}